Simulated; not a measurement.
{"formula": "NbMnFeGa", "space_group": "F-43m", "property": "Bader charges", "method": {"name": "r²SCAN, with Bader's analysis of the density", "program": "our DFT code", "known_error": "In our tests on over 100 crystals, our DFT code's and VASP's mean charges of an element differed by 0.01 e in the median, and by about 0.3 e at most, in perchlorates, where our DFT code's match a calculation with all the electrons."}, "notes": ["A Bader charge is not an oxidation state: in a salt it's usually smaller, and in an alloy it also counts how the atoms share the space.", "Our own script averages the atoms' charges, and gives any maximum of the density on a bond between two like atoms of a non-metal or metalloid to those atoms.", "Electrons between the atoms, as in an electride, count as an atom's unless the density has a maximum there.", "The remaining notes are on the crystal's structure and ground state.", "r²SCAN puts the magnetic metals Cr, Fe and Co too low in energy beside many of their compounds, so one that has been made can seem unstable, most of all where that element is among its competing phases.", "r²SCAN can give a metal moments that are too large, or that the real one lacks, and can choose the wrong order."], "structure": {"cell": {"a": 6.123}, "sites": [["Nb", "4a", 0, 0, 0], ["Mn", "4c", 0.25, 0.25, 0.25], ["Fe", "4d", 0.75, 0.75, 0.75], ["Ga", "4b", 0.5, 0.5, 0.5]], "relaxed_in": "r²SCAN", "starting_structure": "a calculated one from the Open Quantum Materials Database"}, "values": {"mean_charges_e": {"Nb": 0.6, "Mn": 0.07, "Fe": -0.24, "Ga": -0.43}, "mean_basin_volumes_Å3": {"Nb": 15.4, "Mn": 13.0, "Fe": 13.6, "Ga": 15.5}}, "ground_state": {"method": "r²SCAN", "program": "our DFT code", "energy_above_hull_meV_per_atom": 104, "magnetic_order": "ferrimagnetic"}, "run_times": {"this_property": ["Our DFT code, r²SCAN single point with Bader charges (4 atoms, 15×15×15 k-mesh, spin-polarised): 58 s on 4 vCPUs (AMD EPYC)."]}}